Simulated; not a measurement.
{"material": "amorphous Hf₄₈Zr₂₈Al₂₄ oxide", "family": "amorphous high-κ oxides", "design": {"base": "Hf", "second": "Al", "second_percent": 24, "third": "Zr", "third_percent": 28, "fourth": null, "fourth_percent": 0, "nitrogen": 0}, "nominal_atomic_percent": {"Al": 8.33, "Hf": 16.67, "O": 65.28, "Zr": 9.72}, "method": "One cell of this glass, which learned potentials quenched from the melt and DFT then relaxed. One cell's values scatter about the glass's. Springs kept the hot anions from pairing. So fast a quench leaves more disorder than a real glass has, and the composition may really crystallise or unmix. VASP then calculated the cells in r²SCAN+rVV10 at one k-point, without spin. A cell counts as relaxed if no force is over 0.15 eV/Å. A learned potential proposes how the ions follow a strain or a field, and directions in which it slides are pinned. That can leave one cell's modulus a fifth too high. The moduli are Voigt's averages, an upper bound. Neighbours are counted within 1.32 times the cation's usual distance to its three nearest anions, and their means are over the cations. The mean bond length averages each kind of bond's median. The formation energy is from the elements' crystals and molecules, whose runs had their own cutoff and k-meshes, with no correction. The electrons' responses are plain r²SCAN's. The spectrum is of independent electrons on a finer mesh, with the empty bands raised by HSE06's shift. Tauc's line is fitted where α is 30,000 to 200,000 per cm, and no gap is given where it ends well below the cells' lowest transitions. The index is at 633 nm, from ε∞ in a finite field, with that spectrum's dispersion.", "check_against_measurements": {"summary": "Against measurements on dense films and bulk glasses of oxides and oxynitrides, this method's mean error, and its root-mean-square error in a change, were: density 1% low and 5% (45 cases); Young's modulus 18% low and 21% (29 cases); index 1% high and 3% (34 cases); dielectric constant κ 3% low and 37% (76 cases); Tauc gap 13% low and 23% (31 cases, and 1 with no value). Over amorphous materials of all sorts, they were 1% high and 2% for 50 bond lengths, and 1% high and 13% for 53 coordination numbers. No formation energy or thermal conductivity was compared.", "properties": {"density": {"bar": "met", "least_change_taken_as_resolved": "12%"}, "Young's modulus": {"bar": "missed, with an error in a change of 21% (23% among films), against a bar of 11% and 64% for predicting no change", "least_change_taken_as_resolved": "26%"}, "refractive index": {"bar": "missed, with an error in a change of 4.1% among films, against a bar of 3.5% and 19% for predicting no change", "least_change_taken_as_resolved": "7%"}, "dielectric constant κ": {"bar": "missed, with an error in a change of 37% (45% among films), against a bar of 15% and 90% for predicting no change", "least_change_taken_as_resolved": "57%"}, "Tauc gap": {"bar": "missed, with an error in a change of 23%, against a bar of 9% and 39% for predicting no change", "least_change_taken_as_resolved": "26%"}, "mean bond length": {"bar": "missed, with an error in a change of 2.7% among films, against a bar of 2% and 22% for predicting no change", "least_change_taken_as_resolved": "4%"}, "mean coordination number": {"bar": "missed, with an error in a change of 13% (15% among films), against a bar of 10% and 69% for predicting no change", "least_change_taken_as_resolved": "17%"}}}, "atoms_in_the_cell": {"Al": 8, "Hf": 17, "O": 66, "Zr": 10}, "density_g_per_cm3": 7.195, "youngs_modulus_gpa": 149.567, "mean_coordination": 6.171, "mean_bond_length_angstrom": 2.077, "formation_energy_ev_per_atom": -3.613, "bulk_modulus_gpa": 125.604, "shear_modulus_gpa": 57.458, "failures": [], "structure_from_the_learned_potential": {"cubic_cell_side_angstrom": 10.644, "positions_angstrom": {"Al": [[2.141, 4.195, 10.442], [2.897, 7.469, 7.623], [6.024, 8.794, 4.876], [10.099, 7.964, 9.557], [5.922, 7.54, 8.251], [3.105, 1.417, 0.953], [8.903, 1.303, 1.703], [10.137, 5.792, 0.882]], "Hf": [[4.076, 7.896, 2.823], [9.937, 3.123, 9.436], [9.768, 4.322, 4.281], [0.542, 0.474, 10.347], [5.955, 0.232, 6.963], [3.089, 10.166, 5.959], [6.807, 7.842, 0.859], [6.047, 2.606, 9.798], [2.753, 4.673, 4.723], [5.122, 2.648, 4.909], [1.829, 10.165, 2.972], [8.154, 10.289, 9.565], [0.606, 1.921, 5.769], [6.348, 5.901, 4.242], [2.582, 2.008, 8.278], [7.616, 5.396, 9.124], [8.88, 6.805, 6.236]], "O": [[2.305, 8.462, 1.802], [2.71, 0.459, 10.038], [0.735, 3.129, 7.466], [8.742, 9.669, 7.773], [6.748, 0.987, 8.794], [0.436, 9.411, 9.258], [4.398, 2.728, 8.679], [6.26, 1.671, 3.597], [3.865, 3.431, 3.483], [9.423, 2.799, 5.578], [3.217, 5.931, 3.205], [6.605, 9.867, 0.436], [3.396, 8.528, 9.091], [9.425, 10.615, 0.609], [7.249, 1.815, 1.074], [1.27, 2.383, 9.832], [1.477, 0.599, 7.173], [8.408, 5.63, 0.403], [3.31, 3.13, 6.259], [3.089, 5.675, 0.459], [1.774, 6.717, 8.794], [4.894, 1.227, 0.275], [5.124, 4.725, 5.5], [6.245, 6.779, 9.847], [10.521, 5.595, 5.792], [0.276, 7.255, 0.315], [3.784, 0.462, 2.314], [9.808, 5.122, 2.457], [7.946, 3.437, 9.829], [2.526, 5.762, 6.447], [7.459, 7.65, 4.852], [5.773, 9.24, 3.104], [5.891, 4.105, 0.563], [10.112, 7.308, 7.882], [6.11, 9.263, 8.541], [5.644, 6.539, 2.182], [1.083, 3.587, 4.472], [1.854, 0.691, 4.658], [6.129, 4.336, 8.365], [9.897, 0.376, 5.591], [4.042, 0.304, 7.886], [1.944, 8.652, 6.724], [8.773, 2.701, 3.137], [6.71, 2.082, 6.151], [4.96, 9.166, 6.261], [9.688, 2.657, 0.797], [6.422, 4.287, 3.017], [7.163, 10.194, 5.37], [4.99, 7.306, 4.593], [8.287, 0.19, 3.001], [8.442, 8.28, 10.072], [1.385, 0.891, 1.525], [7.312, 6.724, 7.512], [8.24, 7.822, 2.237], [3.125, 3.209, 0.909], [9.688, 1.174, 9.037], [0.435, 4.707, 10.42], [4.544, 8.426, 0.72], [4.505, 6.669, 7.698], [3.126, 9.119, 4.187], [4.538, 0.884, 5.501], [0.062, 9.383, 3.098], [9.858, 8.357, 5.455], [2.558, 4.288, 8.696], [8.117, 5.247, 5.035], [9.42, 4.839, 8.272]], "Zr": [[8.107, 1.392, 4.791], [4.605, 10.001, 9.801], [10.547, 9.544, 6.997], [7.847, 3.836, 1.496], [5.839, 0.428, 2.095], [4.297, 4.594, 7.53], [4.425, 4.638, 1.878], [8.907, 8.995, 3.655], [0.778, 5.334, 7.671], [2.47, 7.527, 10.639]]}}, "structure_relaxed_by_dft": {"cubic_cell_side_angstrom": 10.639, "positions_angstrom": {"Al": [[2.13, 4.191, 10.435], [2.899, 7.451, 7.612], [6.02, 8.786, 4.88], [10.102, 7.956, 9.559], [5.914, 7.546, 8.24], [3.11, 1.411, 0.957], [8.901, 1.297, 1.702], [10.125, 5.786, 0.874]], "Hf": [[4.073, 7.899, 2.82], [9.925, 3.114, 9.406], [9.771, 4.316, 4.281], [0.536, 0.478, 10.352], [5.954, 0.245, 6.957], [3.092, 10.162, 5.957], [6.803, 7.824, 0.859], [6.045, 2.614, 9.795], [2.763, 4.681, 4.727], [5.12, 2.645, 4.895], [1.839, 10.166, 2.971], [8.144, 10.275, 9.561], [0.611, 1.933, 5.768], [6.344, 5.894, 4.237], [2.581, 2.004, 8.283], [7.606, 5.399, 9.116], [8.876, 6.805, 6.235]], "O": [[2.301, 8.471, 1.806], [2.71, 0.46, 10.034], [0.709, 3.134, 7.478], [8.748, 9.652, 7.774], [6.737, 0.985, 8.797], [0.44, 9.404, 9.268], [4.395, 2.721, 8.679], [6.258, 1.665, 3.598], [3.85, 3.427, 3.477], [9.415, 2.806, 5.574], [3.223, 5.929, 3.205], [6.599, 9.853, 0.431], [3.426, 8.515, 9.074], [9.411, 10.602, 0.61], [7.247, 1.813, 1.074], [1.262, 2.383, 9.834], [1.487, 0.609, 7.172], [8.392, 5.64, 0.403], [3.294, 3.131, 6.258], [3.069, 5.672, 0.467], [1.782, 6.714, 8.797], [4.892, 1.23, 0.278], [5.094, 4.723, 5.49], [6.232, 6.786, 9.835], [10.519, 5.598, 5.785], [0.285, 7.241, 0.315], [3.792, 0.449, 2.314], [9.789, 5.084, 2.434], [7.945, 3.445, 9.836], [2.521, 5.772, 6.449], [7.456, 7.652, 4.859], [5.778, 9.232, 3.106], [5.889, 4.111, 0.56], [10.118, 7.294, 7.884], [6.128, 9.266, 8.526], [5.649, 6.532, 2.185], [1.084, 3.589, 4.477], [1.85, 0.689, 4.664], [6.129, 4.325, 8.356], [9.896, 0.384, 5.595], [4.046, 0.304, 7.889], [1.947, 8.649, 6.729], [8.776, 2.694, 3.136], [6.708, 2.094, 6.154], [4.956, 9.164, 6.263], [9.689, 2.636, 0.784], [6.409, 4.271, 3.027], [7.158, 10.191, 5.372], [4.991, 7.302, 4.591], [8.268, 0.19, 2.993], [8.441, 8.264, 10.068], [1.392, 0.897, 1.527], [7.308, 6.728, 7.509], [8.24, 7.815, 2.242], [3.123, 3.202, 0.896], [9.679, 1.158, 9.029], [0.42, 4.702, 10.395], [4.539, 8.415, 0.725], [4.509, 6.654, 7.69], [3.137, 9.121, 4.186], [4.532, 0.891, 5.505], [0.052, 9.415, 3.101], [9.862, 8.359, 5.458], [2.553, 4.282, 8.693], [8.121, 5.255, 5.014], [9.401, 4.842, 8.256]], "Zr": [[8.103, 1.396, 4.788], [4.611, 10.008, 9.788], [10.552, 9.544, 6.996], [7.853, 3.833, 1.498], [5.852, 0.417, 2.091], [4.294, 4.584, 7.531], [4.412, 4.634, 1.868], [8.9, 8.993, 3.662], [0.766, 5.341, 7.667], [2.475, 7.536, 10.627]]}}, "run_times": ["melt and quench on the learned potential PET-MAD-S 1.6 (with VASP's single points, to correct its pressure), 6 runs (98 to 103 atoms): 3,127 to 8,820 s each on 4 vCPUs (AMD EPYC, Intel Xeon).", "r²SCAN+rVV10 relaxation in VASP, 6 runs (98 to 103 atoms): 404 to 671 s each on 16 vCPUs (AMD EPYC).", "r²SCAN response to a field in VASP, 4 runs (98 to 103 atoms): 853 to 1,927 s each on 16 vCPUs (AMD EPYC, Intel Xeon).", "r²SCAN+rVV10 force constants in VASP, 4 runs (98 to 103 atoms): 446 to 880 s each on 16 vCPUs (AMD EPYC, Intel Xeon).", "r²SCAN+rVV10 elastic constants in VASP, 6 runs (98 to 103 atoms): 687 to 3,142 s each on 16 vCPUs (AMD EPYC, Intel Xeon).", "HSE06 levels in VASP, 4 runs (98 to 103 atoms): 175 to 270 s each on 16 vCPUs (AMD EPYC, Intel Xeon).", "r²SCAN optical spectrum in VASP, 4 runs (98 to 103 atoms): 400 to 1,060 s each on 16 vCPUs (AMD EPYC, Intel Xeon)."]}